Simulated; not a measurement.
{"material": "amorphous Zr₀.₆Ge₀.₄O₂ on 4H-SiC", "family": "amorphous insulators on GaN and silicon carbide", "design": {"channel": "4H-SiC", "host": "Zr", "guest": "Ge", "share": 0.4, "nitrogen": 0}, "what": "one periodic stack of amorphous Zr₀.₆Ge₀.₄O₂ and 4H-SiC(0001), with two interfaces", "formula": "Zr20C120Ge13H24O78Si120", "method": "Quenched from the melt with the learned potential PET-MAD, and partly relaxed in r²SCAN with the channel's inner planes held. The barriers use this stack's line-up, HSE06 edges for the channel, and dielectric-dependent PBE0 edges for the vibrating glass. The channel is two mirrored halves, whose backs are capped with hydrogen and face each other across a gap.", "check_against_measurements": {"summary": "Barriers for holes were compared with 18 photoemission values from three groups, mostly of simple oxides on GaN. A change of insulator within one group's values was 0.63 eV off, against 1.03 eV for predicting no change, but among the metal oxides alone it was hardly better than predicting no change. Barriers for electrons failed the same check (1.6 eV off, no better than no change), and oxynitrides, the interface's own dipole and the other properties are unchecked.", "properties": {"barrier for holes": {"bar": "missed, with an error in a change of 0.63 eV, where 0.5 was allowed and predicting no change gives 1.03", "least_change_taken_as_resolved": "0.65 eV"}}, "failed": {"barrier for electrons": "an error in a change of 1.63 eV, against a bar of 0.50 and 1.60 for predicting no change"}}, "known_limit": "Against 12 measured cases on GaN and SiC, ten of this method's conduction edges were within about 0.8 eV, as often high as low. MgO's was about 3 eV too low, and that of an oxide of Al and Ti 1.5 eV too high. So a change in the barrier for electrons between insulators was no better than predicting none.", "caveats": ["By our own rule, a cell is partly crystallised if its cations' strongest Bragg peak is over half a perfect crystal's. Glassy ones have 0.15 to 0.4 of it, and some lie between.", "The hybrid's gaps of these glasses can miss those of real films by about 2 eV either way. Silica's is 9.9 eV against a measured 8.9 (Afanas'ev and Stesmans, 2000), and MgO's barriers on GaN are 2.3 eV for holes and 0.1 for electrons, against a measured 1.2 and 2.8 (Supardan and colleagues, 2019)."], "quench_ps": 14.1, "partly_crystallised": false, "strongest_bragg_peak_of_the_cations": 0.251, "barriers_ev": {"electrons": 0.244, "holes": 2.741}, "r2scan_gap_at_one_k_point_ev": 2.221, "largest_force_left_ev_angstrom": 0.045, "structure_from_learned_potential": {"lattice_angstrom": [[9.228, 5.328, 0.0], [-9.228, 5.328, 0.0], [0.0, 0.0, 44.732]], "sites_fractional": [["Si", 0.0015, 0.5054, 0.6131], ["Si", 0.1684, 0.8391, 0.6129], ["Si", 0.9986, 0.0042, 0.6132], ["Si", 0.1646, 0.34, 0.614], ["Si", 0.335, 0.6677, 0.615], ["Si", 0.3372, 0.1768, 0.6135], ["Si", 0.5086, 0.5058, 0.6135], ["Si", 0.6662, 0.8358, 0.6113], ["Si", 0.5033, 0.0039, 0.6133], ["Si", 0.6699, 0.3347, 0.6109], ["Si", 0.8358, 0.672, 0.6135], ["Si", 0.8354, 0.1748, 0.611], ["C", 0.1695, 0.6708, 0.5997], ["C", 0.336, 0.0065, 0.6], ["C", 0.1662, 0.1716, 0.6002], ["C", 0.3364, 0.5018, 0.6003], ["C", 0.4985, 0.8344, 0.5993], ["C", 0.5034, 0.3381, 0.5984], ["C", 0.6704, 0.6714, 0.5982], ["C", 0.8337, 0.0049, 0.5986], ["C", 0.6675, 0.1671, 0.5971], ["C", 0.8363, 0.5057, 0.5988], ["C", 0.0013, 0.8386, 0.599], ["C", 0.0016, 0.3397, 0.5981], ["Si", 0.1672, 0.6672, 0.557], ["Si", 0.3339, 0.0014, 0.557], ["Si", 0.1665, 0.1676, 0.5571], ["Si", 0.3339, 0.5002, 0.5573], ["Si", 0.4991, 0.8331, 0.5568], ["Si", 0.5002, 0.3341, 0.5564], ["Si", 0.6673, 0.6671, 0.5563], ["Si", 0.8334, 0.0007, 0.5562], ["Si", 0.6666, 0.1662, 0.5558], ["Si", 0.8342, 0.5014, 0.5565], ["Si", 0.0, 0.8342, 0.5567], ["Si", 0.0004, 0.3348, 0.5562], ["C", 0.1667, 0.5, 0.5424], ["C", 0.3333, 0.8333, 0.5424], ["C", 0.1667, 1.0, 0.5424], ["C", 0.3333, 0.3333, 0.5424], ["C", 0.5, 0.6667, 0.5424], ["C", 0.5, 0.1667, 0.5424], ["C", 0.6667, 0.5, 0.5424], ["C", 0.8333, 0.8333, 0.5424], ["C", 0.6667, 1.0, 0.5424], ["C", 0.8333, 0.3333, 0.5424], ["C", 0.0, 0.6667, 0.5424], ["C", 0.0, 0.1667, 0.5424], ["Si", 0.1667, 0.5, 0.5001], ["Si", 0.3333, 0.8333, 0.5001], ["Si", 0.1667, 1.0, 0.5001], ["Si", 0.3333, 0.3333, 0.5001], ["Si", 0.5, 0.6667, 0.5001], ["Si", 0.5, 0.1667, 0.5001], ["Si", 0.6667, 0.5, 0.5001], ["Si", 0.8333, 0.8333, 0.5001], ["Si", 0.6667, 1.0, 0.5001], ["Si", 0.8333, 0.3333, 0.5001], ["Si", 0.0, 0.6667, 0.5001], ["Si", 0.0, 0.1667, 0.5001], ["C", 0.1667, 0.6667, 0.486], ["C", 0.3333, 0.0, 0.486], ["C", 0.1667, 0.1667, 0.486], ["C", 0.3333, 0.5, 0.486], ["C", 0.5, 0.8333, 0.486], ["C", 0.5, 0.3333, 0.486], ["C", 0.6667, 0.6667, 0.486], ["C", 0.8333, 0.0, 0.486], ["C", 0.6667, 0.1667, 0.486], ["C", 0.8333, 0.5, 0.486], ["C", 0.0, 0.8333, 0.486], ["C", 0.0, 0.3333, 0.486], ["Si", 0.1667, 0.6667, 0.4438], ["Si", 0.3333, 0.0, 0.4438], ["Si", 0.1667, 0.1667, 0.4438], ["Si", 0.3333, 0.5, 0.4438], ["Si", 0.5, 0.8333, 0.4438], ["Si", 0.5, 0.3333, 0.4438], ["Si", 0.6667, 0.6667, 0.4438], ["Si", 0.8333, 0.0, 0.4438], ["Si", 0.6667, 0.1667, 0.4438], ["Si", 0.8333, 0.5, 0.4438], ["Si", 0.0, 0.8333, 0.4438], ["Si", 0.0, 0.3333, 0.4438], ["C", 1.0, 0.5, 0.4298], ["C", 0.1667, 0.8333, 0.4298], ["C", 0.0, 0.0, 0.4298], ["C", 0.1667, 0.3333, 0.4298], ["C", 0.3333, 0.6667, 0.4298], ["C", 0.3333, 0.1667, 0.4298], ["C", 0.5, 0.5, 0.4298], ["C", 0.6667, 0.8333, 0.4298], ["C", 0.5, 1.0, 0.4298], ["C", 0.6667, 0.3333, 0.4298], ["C", 0.8333, 0.6667, 0.4298], ["C", 0.8333, 0.1667, 0.4298], ["Si", 1.0, 0.5, 0.3875], ["Si", 0.1667, 0.8333, 0.3875], ["Si", 0.0, 0.0, 0.3875], ["Si", 0.1667, 0.3333, 0.3875], ["Si", 0.3333, 0.6667, 0.3875], ["Si", 0.3333, 0.1667, 0.3875], ["Si", 0.5, 0.5, 0.3875], ["Si", 0.6667, 0.8333, 0.3875], ["Si", 0.5, 1.0, 0.3875], ["Si", 0.6667, 0.3333, 0.3875], ["Si", 0.8333, 0.6667, 0.3875], ["Si", 0.8333, 0.1667, 0.3875], ["C", 0.1667, 0.6667, 0.3734], ["C", 0.3333, 0.0, 0.3734], ["C", 0.1667, 0.1667, 0.3734], ["C", 0.3333, 0.5, 0.3734], ["C", 0.5, 0.8333, 0.3734], ["C", 0.5, 0.3333, 0.3734], ["C", 0.6667, 0.6667, 0.3734], ["C", 0.8333, 0.0, 0.3734], ["C", 0.6667, 0.1667, 0.3734], ["C", 0.8333, 0.5, 0.3734], ["C", 0.0, 0.8333, 0.3734], ["C", 0.0, 0.3333, 0.3734], ["H", 0.1667, 0.6667, 0.3495], ["H", 0.3333, 0.0, 0.3495], ["H", 0.1667, 0.1667, 0.3495], ["H", 0.3333, 0.5, 0.3495], ["H", 0.5, 0.8333, 0.3495], ["H", 0.5, 0.3333, 0.3495], ["H", 0.6667, 0.6667, 0.3495], ["H", 0.8333, 0.0, 0.3495], ["H", 0.6667, 0.1667, 0.3495], ["H", 0.8333, 0.5, 0.3495], ["H", 0.0, 0.8333, 0.3495], ["H", 0.0, 0.3333, 0.3495], ["Si", 0.9975, 0.4995, 1.0], ["Si", 0.1656, 0.8345, 0.9999], ["Si", 0.9984, 0.0027, 1.0], ["Si", 0.1664, 0.3369, 0.0004], ["Si", 0.3324, 0.6685, 0.0], ["Si", 0.3302, 0.1653, 0.0003], ["Si", 0.4973, 0.4975, 0.9992], ["Si", 0.6666, 0.8313, 0.9997], ["Si", 0.4987, 0.0011, 1.0], ["Si", 0.6656, 0.3341, 0.9993], ["Si", 0.8391, 0.6685, 0.999], ["Si", 0.8305, 0.1687, 0.9987], ["C", 0.1645, 0.6667, 0.0139], ["C", 0.3314, 0.9994, 0.0141], ["C", 0.1648, 0.1687, 0.0141], ["C", 0.3335, 0.5025, 0.0142], ["C", 0.5003, 0.8337, 0.0136], ["C", 0.4986, 0.3323, 0.0138], ["C", 0.668, 0.6647, 0.0127], ["C", 0.831, 0.0013, 0.0133], ["C", 0.6651, 0.1673, 0.0138], ["C", 0.8331, 0.5006, 0.014], ["C", 0.0008, 0.8365, 0.0139], ["C", 0.9984, 0.3337, 0.0138], ["Si", 0.1661, 0.6665, 0.0561], ["Si", 0.3329, 0.9999, 0.0562], ["Si", 0.1663, 0.1671, 0.0562], ["Si", 0.3335, 0.5005, 0.0562], ["Si", 0.5002, 0.8334, 0.056], ["Si", 0.4999, 0.3332, 0.056], ["Si", 0.667, 0.666, 0.0556], ["Si", 0.8328, 0.0004, 0.0558], ["Si", 0.6664, 0.1668, 0.0559], ["Si", 0.8332, 0.5001, 0.0561], ["Si", 0.0002, 0.8339, 0.0561], ["Si", 0.9995, 0.3333, 0.0561], ["C", 0.1667, 0.5, 0.0702], ["C", 0.3333, 0.8333, 0.0702], ["C", 0.1667, 1.0, 0.0702], ["C", 0.3333, 0.3333, 0.0702], ["C", 0.5, 0.6667, 0.0702], ["C", 0.5, 0.1667, 0.0702], ["C", 0.6667, 0.5, 0.0702], ["C", 0.8333, 0.8333, 0.0702], ["C", 0.6667, 1.0, 0.0702], ["C", 0.8333, 0.3333, 0.0702], ["C", 0.0, 0.6667, 0.0702], ["C", 0.0, 0.1667, 0.0702], ["Si", 0.1667, 0.5, 0.1126], ["Si", 0.3333, 0.8333, 0.1126], ["Si", 0.1667, 1.0, 0.1126], ["Si", 0.3333, 0.3333, 0.1126], ["Si", 0.5, 0.6667, 0.1126], ["Si", 0.5, 0.1667, 0.1126], ["Si", 0.6667, 0.5, 0.1126], ["Si", 0.8333, 0.8333, 0.1126], ["Si", 0.6667, 1.0, 0.1126], ["Si", 0.8333, 0.3333, 0.1126], ["Si", 0.0, 0.6667, 0.1126], ["Si", 0.0, 0.1667, 0.1126], ["C", 0.1667, 0.6667, 0.1267], ["C", 0.3333, 0.0, 0.1267], ["C", 0.1667, 0.1667, 0.1267], ["C", 0.3333, 0.5, 0.1267], ["C", 0.5, 0.8333, 0.1267], ["C", 0.5, 0.3333, 0.1267], ["C", 0.6667, 0.6667, 0.1267], ["C", 0.8333, 0.0, 0.1267], ["C", 0.6667, 0.1667, 0.1267], ["C", 0.8333, 0.5, 0.1267], ["C", 0.0, 0.8333, 0.1267], ["C", 0.0, 0.3333, 0.1267], ["Si", 0.1667, 0.6667, 0.1689], ["Si", 0.3333, 0.0, 0.1689], ["Si", 0.1667, 0.1667, 0.1689], ["Si", 0.3333, 0.5, 0.1689], ["Si", 0.5, 0.8333, 0.1689], ["Si", 0.5, 0.3333, 0.1689], ["Si", 0.6667, 0.6667, 0.1689], ["Si", 0.8333, 0.0, 0.1689], ["Si", 0.6667, 0.1667, 0.1689], ["Si", 0.8333, 0.5, 0.1689], ["Si", 0.0, 0.8333, 0.1689], ["Si", 0.0, 0.3333, 0.1689], ["C", 1.0, 0.5, 0.1828], ["C", 0.1667, 0.8333, 0.1828], ["C", 0.0, 0.0, 0.1828], ["C", 0.1667, 0.3333, 0.1828], ["C", 0.3333, 0.6667, 0.1828], ["C", 0.3333, 0.1667, 0.1828], ["C", 0.5, 0.5, 0.1828], ["C", 0.6667, 0.8333, 0.1828], ["C", 0.5, 1.0, 0.1828], ["C", 0.6667, 0.3333, 0.1828], ["C", 0.8333, 0.6667, 0.1828], ["C", 0.8333, 0.1667, 0.1828], ["Si", 1.0, 0.5, 0.2252], ["Si", 0.1667, 0.8333, 0.2252], ["Si", 0.0, 0.0, 0.2252], ["Si", 0.1667, 0.3333, 0.2252], ["Si", 0.3333, 0.6667, 0.2252], ["Si", 0.3333, 0.1667, 0.2252], ["Si", 0.5, 0.5, 0.2252], ["Si", 0.6667, 0.8333, 0.2252], ["Si", 0.5, 1.0, 0.2252], ["Si", 0.6667, 0.3333, 0.2252], ["Si", 0.8333, 0.6667, 0.2252], ["Si", 0.8333, 0.1667, 0.2252], ["C", 0.1667, 0.6667, 0.2393], ["C", 0.3333, 0.0, 0.2393], ["C", 0.1667, 0.1667, 0.2393], ["C", 0.3333, 0.5, 0.2393], ["C", 0.5, 0.8333, 0.2393], ["C", 0.5, 0.3333, 0.2393], ["C", 0.6667, 0.6667, 0.2393], ["C", 0.8333, 0.0, 0.2393], ["C", 0.6667, 0.1667, 0.2393], ["C", 0.8333, 0.5, 0.2393], ["C", 0.0, 0.8333, 0.2393], ["C", 0.0, 0.3333, 0.2393], ["H", 0.1667, 0.6667, 0.2632], ["H", 0.3333, 0.0, 0.2632], ["H", 0.1667, 0.1667, 0.2632], ["H", 0.3333, 0.5, 0.2632], ["H", 0.5, 0.8333, 0.2632], ["H", 0.5, 0.3333, 0.2632], ["H", 0.6667, 0.6667, 0.2632], ["H", 0.8333, 0.0, 0.2632], ["H", 0.6667, 0.1667, 0.2632], ["H", 0.8333, 0.5, 0.2632], ["H", 0.0, 0.8333, 0.2632], ["H", 0.0, 0.3333, 0.2632], ["Zr", 0.9014, 0.2127, 0.8047], ["Zr", 0.7468, 0.4048, 0.7299], ["O", 0.9278, 0.1543, 0.8509], ["O", 0.148, 0.4717, 0.849], ["O", 0.6737, 0.8252, 0.9634], ["O", 0.0692, 0.0942, 0.7366], ["O", 0.7741, 0.8916, 0.8154], ["O", 0.3356, 0.6571, 0.6514], ["O", 0.9942, 0.0096, 0.9638], ["O", 0.2431, 0.5538, 0.7431], ["O", 0.25, 0.2564, 0.8505], ["Ge", 0.5585, 0.0739, 0.8767], ["O", 0.5476, 0.1941, 0.8493], ["Zr", 0.2466, 0.1695, 0.8052], ["O", 0.6397, 0.6423, 0.9089], ["O", 0.6637, 0.4823, 0.8601], ["Zr", 0.1123, 0.3106, 0.8762], ["O", 0.8804, 0.3961, 0.8234], ["O", 0.001, 0.8377, 0.7978], ["O", 0.3048, 0.1104, 0.7049], ["O", 0.1746, 0.353, 0.9635], ["O", 0.8976, 0.184, 0.7584], ["Zr", 0.4553, 0.3148, 0.8638], ["O", 0.2466, 0.9947, 0.8271], ["O", 0.6295, 0.5253, 0.7333], ["O", 0.714, 0.5818, 0.7996], ["O", 0.3795, 0.4225, 0.6978], ["Ge", 0.9857, 0.3448, 0.6717], ["O", 0.8121, 0.8191, 0.6985], ["O", 0.0209, 0.8553, 0.9145], ["Ge", 0.8181, 0.9395, 0.6706], ["O", 0.3221, 0.6708, 0.9633], ["O", 0.8427, 0.3308, 0.6963], ["O", 0.3936, 0.9859, 0.8951], ["O", 0.2795, 0.4449, 0.9064], ["O", 0.9819, 0.0058, 0.6505], ["O", 0.6075, 0.158, 0.725], ["O", 0.69, 0.1927, 0.9012], ["O", 0.8289, 0.1843, 0.9623], ["Zr", 0.6515, 0.176, 0.6774], ["Ge", 0.7688, 0.6243, 0.8861], ["O", 0.8419, 0.6787, 0.6503], ["O", 0.0949, 0.3611, 0.7044], ["Zr", 0.0288, 0.7222, 0.6822], ["O", 0.1572, 0.8354, 0.6493], ["Ge", 0.8145, 0.7732, 0.7953], ["O", 0.7848, 0.0468, 0.6957], ["O", 0.668, 0.8342, 0.6482], ["O", 0.6775, 0.3202, 0.6463], ["O", 0.4987, 0.8078, 0.9152], ["Ge", 0.3913, 0.2739, 0.6851], ["Zr", 0.3356, 0.3194, 0.9367], ["O", 0.8624, 0.5626, 0.9101], ["Zr", 0.293, 0.5595, 0.6914], ["Zr", 0.3584, 0.8649, 0.9318], ["O", 0.1657, 0.8304, 0.9628], ["Ge", 0.4792, 0.7614, 0.7484], ["O", 0.8134, 0.9463, 0.9097], ["O", 0.9991, 0.3621, 0.9088], ["O", 0.6173, 0.323, 0.7697], ["O", 0.1509, 0.648, 0.7007], ["Zr", 0.1387, 0.6701, 0.7477], ["O", 0.1527, 0.6848, 0.919], ["O", 0.0027, 0.5036, 0.6507], ["Ge", 0.9916, 0.9948, 0.9254], ["O", 0.9338, 0.5176, 0.7522], ["O", 0.3685, 0.8448, 0.7541], ["O", 0.6756, 0.1559, 0.7988], ["O", 0.8423, 0.1912, 0.6487], ["O", 0.839, 0.7812, 0.8642], ["O", 0.3393, 0.1979, 0.6496], ["O", 0.3173, 0.1645, 0.9641], ["O", 0.5203, 0.0161, 0.6497], ["O", 0.0475, 0.6702, 0.8464], ["Ge", 0.0714, 0.5373, 0.8235], ["O", 0.3053, 0.3297, 0.7678], ["O", 0.537, 0.5183, 0.6496], ["O", 0.9944, 0.4953, 0.9624], ["O", 0.1169, 0.1593, 0.9098], ["O", 0.5763, 0.3367, 0.6929], ["Zr", 0.5284, 0.0703, 0.7628], ["O", 0.6775, 0.3384, 0.9631], ["Zr", 0.6631, 0.5927, 0.6871], ["Zr", 0.6747, 0.3479, 0.8144], ["O", 0.3079, 0.0674, 0.7669], ["O", 0.4966, 0.6518, 0.7751], ["O", 0.161, 0.6948, 0.7973], ["O", 0.4849, 0.9938, 0.9638], ["O", 0.4858, 0.7109, 0.7111], ["Zr", 0.5235, 0.481, 0.7718], ["O", 0.1443, 0.3526, 0.6506], ["O", 0.6138, 0.9623, 0.8598], ["O", 0.8041, 0.8158, 0.7584], ["O", 0.8648, 0.6778, 0.9628], ["O", 0.8359, 0.5743, 0.6997], ["Zr", 0.8075, 0.3175, 0.9335], ["O", 0.0734, 0.4093, 0.7913], ["O", 0.1035, 0.8395, 0.7258], ["O", 0.0619, 0.1588, 0.7979], ["O", 0.4664, 0.3358, 0.8133], ["Ge", 0.1198, 0.8146, 0.8211], ["Zr", 0.7879, 0.9413, 0.8585], ["Zr", 0.8347, 0.988, 0.737], ["O", 0.4775, 0.4801, 0.9631], ["Ge", 0.004, 0.7065, 0.9359], ["O", 0.4544, 0.2969, 0.9059], ["Zr", 0.1247, 0.3296, 0.7523], ["Ge", 0.6461, 0.7936, 0.9257], ["O", 0.6322, 0.9425, 0.7542], ["Zr", 0.1695, 0.5085, 0.9341], ["Ge", 0.1914, 0.0275, 0.735]]}, "structure_after_r2scan": {"lattice_angstrom": [[9.228, 5.328, 0.0], [-9.228, 5.328, 0.0], [0.0, 0.0, 44.732]], "sites_fractional": [["Si", 0.9995, 0.5018, 0.6121], ["Si", 0.1656, 0.8352, 0.613], ["Si", 0.9982, 0.0016, 0.6126], ["Si", 0.1648, 0.338, 0.6133], ["Si", 0.334, 0.6652, 0.6147], ["Si", 0.3351, 0.1725, 0.6135], ["Si", 0.5041, 0.5029, 0.6151], ["Si", 0.6655, 0.8338, 0.6114], ["Si", 0.5012, 0.0005, 0.6127], ["Si", 0.6685, 0.3318, 0.6112], ["Si", 0.8332, 0.6674, 0.6135], ["Si", 0.8338, 0.1706, 0.6103], ["C", 0.1681, 0.6681, 0.5996], ["C", 0.3336, 0.003, 0.6], ["C", 0.1657, 0.1696, 0.6], ["C", 0.3354, 0.4999, 0.6], ["C", 0.4979, 0.8321, 0.5991], ["C", 0.5019, 0.3366, 0.5993], ["C", 0.6671, 0.6674, 0.5991], ["C", 0.8328, 0.0021, 0.5983], ["C", 0.6661, 0.1649, 0.5971], ["C", 0.8344, 0.5024, 0.5985], ["C", 0.9993, 0.8354, 0.599], ["C", 0.0005, 0.3365, 0.598], ["Si", 0.1671, 0.6668, 0.5569], ["Si", 0.3334, 0.0006, 0.557], ["Si", 0.1665, 0.1673, 0.5569], ["Si", 0.3341, 0.4998, 0.5571], ["Si", 0.499, 0.8326, 0.5566], ["Si", 0.5001, 0.3343, 0.5568], ["Si", 0.6664, 0.666, 0.5567], ["Si", 0.8331, 0.0001, 0.5561], ["Si", 0.6663, 0.1658, 0.5557], ["Si", 0.8337, 0.5008, 0.5564], ["Si", 0.9996, 0.8335, 0.5566], ["Si", 0.0003, 0.3342, 0.5559], ["C", 0.1667, 0.5, 0.5424], ["C", 0.3333, 0.8333, 0.5424], ["C", 0.1667, 1.0, 0.5424], ["C", 0.3333, 0.3333, 0.5424], ["C", 0.5, 0.6667, 0.5424], ["C", 0.5, 0.1667, 0.5424], ["C", 0.6667, 0.5, 0.5424], ["C", 0.8333, 0.8333, 0.5424], ["C", 0.6667, 1.0, 0.5424], ["C", 0.8333, 0.3333, 0.5424], ["C", 0.0, 0.6667, 0.5424], ["C", 0.0, 0.1667, 0.5424], ["Si", 0.1667, 0.5, 0.5001], ["Si", 0.3333, 0.8333, 0.5001], ["Si", 0.1667, 1.0, 0.5001], ["Si", 0.3333, 0.3333, 0.5001], ["Si", 0.5, 0.6667, 0.5001], ["Si", 0.5, 0.1667, 0.5001], ["Si", 0.6667, 0.5, 0.5001], ["Si", 0.8333, 0.8333, 0.5001], ["Si", 0.6667, 1.0, 0.5001], ["Si", 0.8333, 0.3333, 0.5001], ["Si", 0.0, 0.6667, 0.5001], ["Si", 0.0, 0.1667, 0.5001], ["C", 0.1667, 0.6667, 0.486], ["C", 0.3333, 0.0, 0.486], ["C", 0.1667, 0.1667, 0.486], ["C", 0.3333, 0.5, 0.486], ["C", 0.5, 0.8333, 0.486], ["C", 0.5, 0.3333, 0.486], ["C", 0.6667, 0.6667, 0.486], ["C", 0.8333, 0.0, 0.486], ["C", 0.6667, 0.1667, 0.486], ["C", 0.8333, 0.5, 0.486], ["C", 0.0, 0.8333, 0.486], ["C", 0.0, 0.3333, 0.486], ["Si", 0.1667, 0.6667, 0.4438], ["Si", 0.3333, 0.0, 0.4438], ["Si", 0.1667, 0.1667, 0.4438], ["Si", 0.3333, 0.5, 0.4438], ["Si", 0.5, 0.8333, 0.4438], ["Si", 0.5, 0.3333, 0.4438], ["Si", 0.6667, 0.6667, 0.4438], ["Si", 0.8333, 0.0, 0.4438], ["Si", 0.6667, 0.1667, 0.4438], ["Si", 0.8333, 0.5, 0.4438], ["Si", 0.0, 0.8333, 0.4438], ["Si", 0.0, 0.3333, 0.4438], ["C", 1.0, 0.5, 0.4298], ["C", 0.1667, 0.8333, 0.4298], ["C", 0.0, 0.0, 0.4298], ["C", 0.1667, 0.3333, 0.4298], ["C", 0.3333, 0.6667, 0.4298], ["C", 0.3333, 0.1667, 0.4298], ["C", 0.5, 0.5, 0.4298], ["C", 0.6667, 0.8333, 0.4298], ["C", 0.5, 1.0, 0.4298], ["C", 0.6667, 0.3333, 0.4298], ["C", 0.8333, 0.6667, 0.4298], ["C", 0.8333, 0.1667, 0.4298], ["Si", 1.0, 0.5, 0.3875], ["Si", 0.1667, 0.8333, 0.3875], ["Si", 0.0, 0.0, 0.3875], ["Si", 0.1667, 0.3333, 0.3875], ["Si", 0.3333, 0.6667, 0.3875], ["Si", 0.3333, 0.1667, 0.3875], ["Si", 0.5, 0.5, 0.3875], ["Si", 0.6667, 0.8333, 0.3875], ["Si", 0.5, 1.0, 0.3875], ["Si", 0.6667, 0.3333, 0.3875], ["Si", 0.8333, 0.6667, 0.3875], ["Si", 0.8333, 0.1667, 0.3875], ["C", 0.1667, 0.6667, 0.3734], ["C", 0.3333, 0.0, 0.3734], ["C", 0.1667, 0.1667, 0.3734], ["C", 0.3333, 0.5, 0.3734], ["C", 0.5, 0.8333, 0.3734], ["C", 0.5, 0.3333, 0.3734], ["C", 0.6667, 0.6667, 0.3734], ["C", 0.8333, 0.0, 0.3734], ["C", 0.6667, 0.1667, 0.3734], ["C", 0.8333, 0.5, 0.3734], ["C", 0.0, 0.8333, 0.3734], ["C", 0.0, 0.3333, 0.3734], ["H", 0.1667, 0.6667, 0.3495], ["H", 0.3333, 0.0, 0.3495], ["H", 0.1667, 0.1667, 0.3495], ["H", 0.3333, 0.5, 0.3495], ["H", 0.5, 0.8333, 0.3495], ["H", 0.5, 0.3333, 0.3495], ["H", 0.6667, 0.6667, 0.3495], ["H", 0.8333, 0.0, 0.3495], ["H", 0.6667, 0.1667, 0.3495], ["H", 0.8333, 0.5, 0.3495], ["H", 0.0, 0.8333, 0.3495], ["H", 0.0, 0.3333, 0.3495], ["Si", 0.9978, 0.4971, 0.9999], ["Si", 0.1661, 0.8319, 0.0002], ["Si", 0.9984, 0.9997, 0.0001], ["Si", 0.1669, 0.334, 0.0004], ["Si", 0.3322, 0.6655, 0.0], ["Si", 0.3303, 0.1632, 0.0006], ["Si", 0.4982, 0.496, 0.9997], ["Si", 0.6669, 0.8294, 0.9998], ["Si", 0.4987, 0.9985, 0.0001], ["Si", 0.6661, 0.3314, 0.9992], ["Si", 0.839, 0.6662, 0.9992], ["Si", 0.8313, 0.166, 0.9991], ["C", 0.1647, 0.6644, 0.0138], ["C", 0.332, 0.9977, 0.0141], ["C", 0.1648, 0.1663, 0.0141], ["C", 0.3338, 0.5003, 0.0141], ["C", 0.5003, 0.8314, 0.0134], ["C", 0.4993, 0.3305, 0.0137], ["C", 0.6682, 0.6632, 0.0128], ["C", 0.8314, 0.9989, 0.0134], ["C", 0.6653, 0.1649, 0.0137], ["C", 0.8331, 0.4982, 0.0137], ["C", 0.0011, 0.8344, 0.0139], ["C", 0.9992, 0.3319, 0.0136], ["Si", 0.166, 0.6659, 0.0562], ["Si", 0.3329, 0.9996, 0.0562], ["Si", 0.1661, 0.1667, 0.0562], ["Si", 0.3334, 0.5002, 0.0562], ["Si", 0.5001, 0.8329, 0.056], ["Si", 0.5001, 0.3328, 0.056], ["Si", 0.6671, 0.6656, 0.0557], ["Si", 0.8327, 0.0, 0.0559], ["Si", 0.6663, 0.1663, 0.0559], ["Si", 0.8332, 0.4996, 0.056], ["Si", 0.0003, 0.8336, 0.0561], ["Si", 0.9997, 0.3331, 0.0561], ["C", 0.1667, 0.5, 0.0702], ["C", 0.3333, 0.8333, 0.0702], ["C", 0.1667, 1.0, 0.0702], ["C", 0.3333, 0.3333, 0.0702], ["C", 0.5, 0.6667, 0.0702], ["C", 0.5, 0.1667, 0.0702], ["C", 0.6667, 0.5, 0.0702], ["C", 0.8333, 0.8333, 0.0702], ["C", 0.6667, 1.0, 0.0702], ["C", 0.8333, 0.3333, 0.0702], ["C", 0.0, 0.6667, 0.0702], ["C", 0.0, 0.1667, 0.0702], ["Si", 0.1667, 0.5, 0.1126], ["Si", 0.3333, 0.8333, 0.1126], ["Si", 0.1667, 1.0, 0.1126], ["Si", 0.3333, 0.3333, 0.1126], ["Si", 0.5, 0.6667, 0.1126], ["Si", 0.5, 0.1667, 0.1126], ["Si", 0.6667, 0.5, 0.1126], ["Si", 0.8333, 0.8333, 0.1126], ["Si", 0.6667, 1.0, 0.1126], ["Si", 0.8333, 0.3333, 0.1126], ["Si", 0.0, 0.6667, 0.1126], ["Si", 0.0, 0.1667, 0.1126], ["C", 0.1667, 0.6667, 0.1267], ["C", 0.3333, 0.0, 0.1267], ["C", 0.1667, 0.1667, 0.1267], ["C", 0.3333, 0.5, 0.1267], ["C", 0.5, 0.8333, 0.1267], ["C", 0.5, 0.3333, 0.1267], ["C", 0.6667, 0.6667, 0.1267], ["C", 0.8333, 0.0, 0.1267], ["C", 0.6667, 0.1667, 0.1267], ["C", 0.8333, 0.5, 0.1267], ["C", 0.0, 0.8333, 0.1267], ["C", 0.0, 0.3333, 0.1267], ["Si", 0.1667, 0.6667, 0.1689], ["Si", 0.3333, 0.0, 0.1689], ["Si", 0.1667, 0.1667, 0.1689], ["Si", 0.3333, 0.5, 0.1689], ["Si", 0.5, 0.8333, 0.1689], ["Si", 0.5, 0.3333, 0.1689], ["Si", 0.6667, 0.6667, 0.1689], ["Si", 0.8333, 0.0, 0.1689], ["Si", 0.6667, 0.1667, 0.1689], ["Si", 0.8333, 0.5, 0.1689], ["Si", 0.0, 0.8333, 0.1689], ["Si", 0.0, 0.3333, 0.1689], ["C", 1.0, 0.5, 0.1828], ["C", 0.1667, 0.8333, 0.1828], ["C", 0.0, 0.0, 0.1828], ["C", 0.1667, 0.3333, 0.1828], ["C", 0.3333, 0.6667, 0.1828], ["C", 0.3333, 0.1667, 0.1828], ["C", 0.5, 0.5, 0.1828], ["C", 0.6667, 0.8333, 0.1828], ["C", 0.5, 1.0, 0.1828], ["C", 0.6667, 0.3333, 0.1828], ["C", 0.8333, 0.6667, 0.1828], ["C", 0.8333, 0.1667, 0.1828], ["Si", 1.0, 0.5, 0.2252], ["Si", 0.1667, 0.8333, 0.2252], ["Si", 0.0, 0.0, 0.2252], ["Si", 0.1667, 0.3333, 0.2252], ["Si", 0.3333, 0.6667, 0.2252], ["Si", 0.3333, 0.1667, 0.2252], ["Si", 0.5, 0.5, 0.2252], ["Si", 0.6667, 0.8333, 0.2252], ["Si", 0.5, 1.0, 0.2252], ["Si", 0.6667, 0.3333, 0.2252], ["Si", 0.8333, 0.6667, 0.2252], ["Si", 0.8333, 0.1667, 0.2252], ["C", 0.1667, 0.6667, 0.2393], ["C", 0.3333, 0.0, 0.2393], ["C", 0.1667, 0.1667, 0.2393], ["C", 0.3333, 0.5, 0.2393], ["C", 0.5, 0.8333, 0.2393], ["C", 0.5, 0.3333, 0.2393], ["C", 0.6667, 0.6667, 0.2393], ["C", 0.8333, 0.0, 0.2393], ["C", 0.6667, 0.1667, 0.2393], ["C", 0.8333, 0.5, 0.2393], ["C", 0.0, 0.8333, 0.2393], ["C", 0.0, 0.3333, 0.2393], ["H", 0.1667, 0.6667, 0.2632], ["H", 0.3333, 0.0, 0.2632], ["H", 0.1667, 0.1667, 0.2632], ["H", 0.3333, 0.5, 0.2632], ["H", 0.5, 0.8333, 0.2632], ["H", 0.5, 0.3333, 0.2632], ["H", 0.6667, 0.6667, 0.2632], ["H", 0.8333, 0.0, 0.2632], ["H", 0.6667, 0.1667, 0.2632], ["H", 0.8333, 0.5, 0.2632], ["H", 0.0, 0.8333, 0.2632], ["H", 0.0, 0.3333, 0.2632], ["Zr", 0.9169, 0.1883, 0.8031], ["Zr", 0.747, 0.3908, 0.7293], ["O", 0.9331, 0.1318, 0.8502], ["O", 0.1554, 0.4393, 0.8456], ["O", 0.6756, 0.8235, 0.9634], ["O", 0.082, 0.0668, 0.7351], ["O", 0.7798, 0.8665, 0.8145], ["O", 0.3356, 0.652, 0.6509], ["O", 0.994, 0.0053, 0.9638], ["O", 0.2624, 0.532, 0.7391], ["O", 0.2581, 0.2293, 0.8503], ["Ge", 0.5682, 0.0482, 0.8776], ["O", 0.5645, 0.1687, 0.8492], ["Zr", 0.2531, 0.1431, 0.8062], ["O", 0.6383, 0.6299, 0.9101], ["O", 0.6574, 0.4594, 0.8628], ["Zr", 0.1145, 0.2909, 0.8767], ["O", 0.8915, 0.3721, 0.8197], ["O", 0.0069, 0.8084, 0.7978], ["O", 0.3076, 0.0659, 0.7024], ["O", 0.1764, 0.3483, 0.9632], ["O", 0.9147, 0.1581, 0.757], ["Zr", 0.4609, 0.2796, 0.8647], ["O", 0.258, 0.9663, 0.825], ["O", 0.6218, 0.5005, 0.733], ["O", 0.7182, 0.5587, 0.7997], ["O", 0.3333, 0.3577, 0.7024], ["Ge", 0.9803, 0.3332, 0.6714], ["O", 0.8147, 0.8133, 0.6975], ["O", 0.0233, 0.8432, 0.9151], ["Ge", 0.8235, 0.9376, 0.6699], ["O", 0.3212, 0.6642, 0.963], ["O", 0.8397, 0.3242, 0.695], ["O", 0.3995, 0.9745, 0.8945], ["O", 0.2799, 0.4332, 0.9061], ["O", 0.9848, 0.0044, 0.6497], ["O", 0.6143, 0.1386, 0.7242], ["O", 0.6952, 0.1713, 0.9022], ["O", 0.8319, 0.1806, 0.9626], ["Zr", 0.6466, 0.1655, 0.6766], ["Ge", 0.7632, 0.6035, 0.8878], ["O", 0.8352, 0.6647, 0.6503], ["O", 0.0843, 0.3385, 0.7033], ["Zr", 0.0259, 0.6839, 0.6795], ["O", 0.1503, 0.8237, 0.6493], ["Ge", 0.8217, 0.7486, 0.7947], ["O", 0.7986, 0.0441, 0.696], ["O", 0.6704, 0.8355, 0.6482], ["O", 0.6781, 0.3173, 0.6465], ["O", 0.4979, 0.7971, 0.9155], ["Ge", 0.3803, 0.2387, 0.6865], ["Zr", 0.3436, 0.3185, 0.9374], ["O", 0.8621, 0.5483, 0.9115], ["Zr", 0.2944, 0.5246, 0.6872], ["Zr", 0.358, 0.8563, 0.9326], ["O", 0.1666, 0.8236, 0.9629], ["Ge", 0.4796, 0.7209, 0.7447], ["O", 0.8147, 0.931, 0.9094], ["O", 0.0025, 0.3513, 0.9078], ["O", 0.6233, 0.3021, 0.7689], ["O", 0.1541, 0.6148, 0.6982], ["Zr", 0.1445, 0.6403, 0.7448], ["O", 0.1534, 0.6758, 0.919], ["O", 0.9976, 0.496, 0.6501], ["Ge", 0.9917, 0.9811, 0.9259], ["O", 0.9382, 0.4933, 0.75], ["O", 0.3753, 0.8121, 0.749], ["O", 0.6846, 0.1271, 0.796], ["O", 0.8416, 0.1845, 0.6481], ["O", 0.8403, 0.7564, 0.8647], ["O", 0.3321, 0.188, 0.6496], ["O", 0.3175, 0.1612, 0.9643], ["O", 0.5162, 0.009, 0.6491], ["O", 0.0669, 0.6422, 0.8441], ["Ge", 0.0836, 0.5095, 0.82], ["O", 0.3104, 0.3005, 0.7691], ["O", 0.5163, 0.5131, 0.6526], ["O", 0.9952, 0.4928, 0.9619], ["O", 0.1155, 0.1437, 0.9093], ["O", 0.5663, 0.31, 0.6932], ["Zr", 0.5326, 0.0364, 0.7603], ["O", 0.6775, 0.3317, 0.9628], ["Zr", 0.6625, 0.5934, 0.6887], ["Zr", 0.6798, 0.3103, 0.8127], ["O", 0.3171, 0.0344, 0.7647], ["O", 0.5016, 0.6251, 0.7738], ["O", 0.1697, 0.668, 0.7939], ["O", 0.485, 0.9887, 0.9636], ["O", 0.5027, 0.6663, 0.7077], ["Zr", 0.5277, 0.4535, 0.7733], ["O", 0.1478, 0.3551, 0.6503], ["O", 0.6186, 0.9339, 0.8604], ["O", 0.8165, 0.7914, 0.7574], ["O", 0.8651, 0.6735, 0.9629], ["O", 0.8325, 0.5673, 0.7005], ["Zr", 0.8076, 0.3085, 0.9339], ["O", 0.0885, 0.3827, 0.7877], ["O", 0.1061, 0.8035, 0.7248], ["O", 0.0647, 0.1207, 0.7989], ["O", 0.4773, 0.3058, 0.8137], ["Ge", 0.1311, 0.7864, 0.8191], ["Zr", 0.7947, 0.9179, 0.8578], ["Zr", 0.8426, 0.9627, 0.7359], ["O", 0.4815, 0.4796, 0.9632], ["Ge", 0.005, 0.6945, 0.9371], ["O", 0.4541, 0.2821, 0.9069], ["Zr", 0.1406, 0.302, 0.748], ["Ge", 0.6462, 0.7838, 0.9261], ["O", 0.6346, 0.9072, 0.7504], ["Zr", 0.1707, 0.4993, 0.9334], ["Ge", 0.1978, 0.9919, 0.7336]]}, "definitions": "The barrier for holes is the channel's valence edge less the insulator's, and that for electrons is the insulator's conduction edge less the channel's. By our own rule, the glass's valence edge passes over one filled level for every 20 anions, which in oxides usually puts it 0.2 to 0.7 eV under the highest, and with nitrogen can put it further. Its conduction edge passes over up to as many empty levels that are spread over fewer than ten atoms.", "run_times": ["r²SCAN and HSE06 on the channel's crystal (8 atoms): 8 s on 16 vCPUs (Intel Xeon).", "melt, quench and vibrations of the glass with PET-MAD, 6 runs (105 atoms): 1,960 to 2,184 s each on 4 vCPUs (AMD EPYC).", "r²SCAN relaxation of the glass in the DFT code, 6 runs (105 atoms): 187 to 581 s each on 16 vCPUs (AMD EPYC, Intel Xeon).", "levels of the glass in the DFT code, once with HSE06 and twice with dielectric-dependent PBE0, 6 runs (105 atoms): 316 to 490 s each on 16 vCPUs (AMD EPYC).", "melt and quench of the insulator on the channel with PET-MAD, 10 runs (279 atoms): 527 to 1,954 s each on 16 vCPUs (AMD EPYC, Intel Xeon).", "r²SCAN relaxation of the stack in the DFT code, 10 runs (375 atoms): 231 to 490 s each on 16 vCPUs (Intel Xeon)."]}